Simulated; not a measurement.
{"formula": "PdSiTe4", "space_group": "Cmc2_1", "property": "orbital make-up of the electronic states", "method": {"name": "r²SCAN+rVV10, with Löwdin's projections of the states", "program": "our DFT code", "known_error": "In our tests on 61 crystals, our DFT code and VASP agreed within 0.05 eV on a centre and 1 point on a share nine times in ten, but another choice of orbitals often changes a share by 10 to 60% of itself, and typically moves a centre by 0.1 eV, or by 0.3 for an early metal's d and 0.7 for a metal's p."}, "notes": ["Our DFT code projects the states on free atoms' orbitals, made orthogonal by Löwdin's method, and our own script averages over energy, so counts and shares are approximate.", "A shell's centre is the mean energy of the middle 80% of its filled states, over all its element's atoms, and its marks are the means around their 10% and 90% points. Its count includes its share of the bonds, so a formally empty shell has one too.", "Energies are from the Fermi level, and states are counted down to −12 eV, or −17 for Si 3p, Te 5s and Te 5p. A shell may have gaps between its marks, so its centre is a mean and needn't be a level. Weight in a distant band can pull a mark far out, and the centre too.", "Densities of states are of both spins, and are converged to about 5%, except beside narrow peaks and in dips. Those at the Fermi level are averaged over about 0.1 eV, so beside a steep edge they take in its tail.", "The rest of the states lies in shells that aren't named, such as most elements' outer s, or in no orbital, as between the atoms. Most metals' empty p shells aren't projected on, so their neighbours' counts and shares take in part of that weight.", "These states are calculated without spin–orbit coupling, which would split Te 5p."], "values": {"filled_shells": {"Pd 4d": {"electrons_per_atom": 9.1, "centre_eV": -4.28, "lower_mark_eV": -5.7, "upper_mark_eV": -2.7}, "Si 3p": {"electrons_per_atom": 2.5, "centre_eV": null, "lower_mark_eV": null, "upper_mark_eV": -2.1}, "Te 5s": {"electrons_per_atom": 1.9, "centre_eV": -11.94, "lower_mark_eV": -13.6, "upper_mark_eV": -6.6}, "Te 5p": {"electrons_per_atom": 4.1, "centre_eV": -3.69, "lower_mark_eV": -6.8, "upper_mark_eV": -1.3}}, "states_at_the_fermi_level_per_eV_per_atom": 0.29, "mean_states_per_eV_per_atom_in_ranges_from_the_fermi_level": {"−1.5 to 0 eV": 0.3, "−0.3 to 0 eV": 0.16, "0 to 0.3 eV": 0.5, "0 to 1.5 eV": 0.56}, "shares_at_the_fermi_level_percent": {"Te 5p": 70, "Pd 4d": 14, "Si 3p": 4, "Te 5s": 4, "the rest": 9}, "states_at_the_fermi_level_per_eV_per_atom_of_its_element": {"Pd 4d": 0.24, "Si 3p": 0.073, "Te 5s": 0.016, "Te 5p": 0.31}}, "structure": {"cell": {"a": 4.027, "b": 15.914, "c": 10.525}, "sites": [["Pd", "4a", 0, 0.1936, 0], ["Si", "4a", 0, 0.2602, 0.1975], ["Te", "4a", 0, 0.1372, 0.7487], ["Te", "4a", 0, 0.1965, 0.4269], ["Te", "4a", 0, 0.415, 0.5621], ["Te", "4a", 0, 0.4433, 0.8189]], "relaxed_in": "r²SCAN+rVV10", "starting_structure": "a calculated one from the Open Quantum Materials Database"}, "ground_state": {"method": "r²SCAN+rVV10", "program": "our DFT code", "energy_above_hull_meV_per_atom": 84, "magnetic_order": "none"}, "notes_on_the_results": {"notes": ["Part of Si 3p lies far down, among the s bands, which pull its lower mark down to −11.6 eV, and can pull its centre too, which comes out at −4.95 eV, so neither is given as a value.", "Within 1.5 eV of the Fermi level the density of states, per eV and atom and averaged over about 0.1 eV, is highest (0.84) at +0.75 eV. It stays above half of that from +0.08 to +1.13 eV. Within 1.5 eV of the Fermi level it is lowest (0.14) at −0.25 eV."]}, "run_times": {"this_property": ["Our DFT code, r²SCAN+rVV10 single point with density of states (12 atoms, 324 k-points, 2,023-point k-mesh for the density of states): 3.1 min on 16 vCPUs (Intel Xeon)."]}}